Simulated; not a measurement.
{"material": "amorphous Tm₀.₇Sc₀.₃O₁.₅ on GaN", "family": "amorphous insulators on GaN and silicon carbide", "design": {"channel": "GaN", "host": "Tm", "guest": "Sc", "share": 0.3, "nitrogen": 0}, "what": "one cell of amorphous Tm₀.₇Sc₀.₃O₁.₅", "formula": "Sc12Tm28O60", "method": "Quenched from the melt with the learned potential PET-MAD, which also gave the vibrations, and relaxed with its cell in r²SCAN (our DFT code). The gap with vibrations is from one snapshot, so its difference from the gap at rest is noisy. A gap is at Γ. It passes over one filled level for every 20 anions, and up to as many empty ones that are spread over fewer than ten atoms. The optical permittivity is from r²SCAN in VASP.", "check_against_measurements": {"summary": "Barriers for holes were compared with 18 photoemission values from three groups, mostly of simple oxides on GaN. A change of insulator within one group's values was 0.63 eV off, against 1.03 eV for predicting no change, but among the metal oxides alone it was hardly better than predicting no change. Barriers for electrons failed the same check (1.6 eV off, no better than no change), and oxynitrides, the interface's own dipole and the other properties are unchecked.", "properties": {"barrier for holes": {"bar": "missed, with an error in a change of 0.63 eV, where 0.5 was allowed and predicting no change gives 1.03", "least_change_taken_as_resolved": "0.65 eV"}}, "failed": {"barrier for electrons": "an error in a change of 1.63 eV, against a bar of 0.50 and 1.60 for predicting no change"}}, "known_limit": "Against 12 measured cases on GaN and SiC, ten of this method's conduction edges were within about 0.8 eV, as often high as low. MgO's was about 3 eV too low, and that of an oxide of Al and Ti 1.5 eV too high. So a change in the barrier for electrons between insulators was no better than predicting none. Where our DFT code holds a lanthanide's 4f shell in the core, it uses pslibrary's PAW files with an added f projector. That projector was set by agreement with VASP, so a repeat in VASP isn't wholly independent.", "caveats": ["The learned potential treated Tm as Lu. DFT has Tm with its 4f shell in the core, so the edges leave out any 4f levels.", "By our own rule, a cell is partly crystallised if its cations' strongest Bragg peak is over half a perfect crystal's. Glassy ones have 0.15 to 0.4 of it, and some lie between.", "The hybrid's gaps of these glasses can miss those of real films by about 2 eV either way. Silica's is 9.9 eV against a measured 8.9 (Afanas'ev and Stesmans, 2000), and MgO's barriers on GaN are 2.3 eV for holes and 0.1 for electrons, against a measured 1.2 and 2.8 (Supardan and colleagues, 2019)."], "quench_ps": 14.7, "partly_crystallised": false, "density_g_cm3": 7.505, "optical_permittivity_zz": 3.894, "gap_ev": {"r2scan": 4.169, "hse06": 5.228, "dielectric_dependent_pbe0": 6.034, "dielectric_dependent_pbe0_with_vibrations": 5.774}, "cations": {"Sc": {"anions_around": 5.5, "median_bond_angstrom": 2.086}, "Tm": {"anions_around": 6.286, "median_bond_angstrom": 2.241}}, "largest_force_left_ev_angstrom": 0.025, "structure_from_learned_potential": {"lattice_angstrom": [[11.08, 0.0, 0.0], [0.0, 11.08, 0.0], [0.0, 0.0, 11.08]], "sites_fractional": [["O", 0.6365, 0.5759, 0.1563], ["Sc", 0.7916, 0.1555, 0.1359], ["Tm", 0.9892, 0.0617, 0.8196], ["Sc", 0.4947, 0.6792, 0.0571], ["O", 0.6986, 0.7679, 0.3225], ["O", 0.4575, 0.3251, 0.06], ["O", 0.7853, 0.6655, 0.8623], ["Sc", 0.8108, 0.9072, 0.4025], ["Sc", 0.7172, 0.32, 0.6474], ["Tm", 0.1045, 0.9449, 0.4012], ["O", 0.5841, 0.828, 0.0064], ["O", 0.6255, 0.9845, 0.82], ["Tm", 0.3233, 0.9282, 0.2157], ["Tm", 0.9653, 0.9057, 0.135], ["O", 0.7318, 0.5373, 0.3915], ["O", 0.611, 0.7246, 0.7012], ["O", 0.0806, 0.7505, 0.0431], ["O", 0.1429, 0.86, 0.5752], ["Tm", 0.2672, 0.2038, 0.9579], ["O", 0.2899, 0.3417, 0.5925], ["Tm", 0.666, 0.9095, 0.6482], ["Sc", 0.2037, 0.8043, 0.8969], ["O", 0.3036, 0.3459, 0.8333], ["O", 0.1796, 0.3265, 0.0936], ["O", 0.9382, 0.9822, 0.5109], ["Tm", 0.986, 0.3514, 0.0174], ["O", 0.1207, 0.1354, 0.6542], ["Tm", 0.6498, 0.3619, 0.3811], ["O", 0.3744, 0.1112, 0.8205], ["Tm", 0.4568, 0.9642, 0.9268], ["O", 0.4819, 0.4564, 0.3316], ["O", 0.869, 0.0287, 0.9796], ["Tm", 0.7581, 0.8516, 0.913], ["O", 0.4664, 0.8849, 0.586], ["O", 0.3482, 0.561, 0.0617], ["O", 0.0061, 0.6372, 0.5799], ["O", 0.6242, 0.0802, 0.0536], ["Tm", 0.4107, 0.7156, 0.6669], ["O", 0.2931, 0.0082, 0.4016], ["O", 0.3195, 0.2414, 0.293], ["O", 0.7855, 0.2907, 0.9941], ["Tm", 0.2708, 0.9917, 0.6843], ["Tm", 0.4379, 0.2617, 0.7066], ["O", 0.9089, 0.5172, 0.0845], ["Tm", 0.9097, 0.4846, 0.499], ["O", 0.6645, 0.0039, 0.483], ["Sc", 0.6879, 0.6503, 0.5376], ["O", 0.2078, 0.7926, 0.3043], ["O", 0.5132, 0.6441, 0.4921], ["Sc", 0.5589, 0.6329, 0.3138], ["O", 0.2774, 0.6382, 0.8211], ["O", 0.7492, 0.5028, 0.6433], ["Tm", 0.9502, 0.1774, 0.5413], ["O", 0.8619, 0.9145, 0.755], ["O", 0.0525, 0.7395, 0.7946], ["O", 0.8012, 0.9985, 0.2332], ["O", 0.1515, 0.9703, 0.8507], ["O", 0.4683, 0.5178, 0.7122], ["O", 0.9586, 0.8247, 0.3132], ["Tm", 0.493, 0.1681, 0.1698], ["O", 0.8302, 0.7788, 0.081], ["O", 0.3579, 0.8573, 0.7978], ["O", 0.0268, 0.3605, 0.5777], ["O", 0.6614, 0.2718, 0.214], ["O", 0.8057, 0.302, 0.4836], ["Tm", 0.6369, 0.4076, 0.0575], ["Tm", 0.841, 0.637, 0.2323], ["Tm", 0.2208, 0.6768, 0.153], ["Tm", 0.2578, 0.196, 0.4705], ["O", 0.3251, 0.8139, 0.0435], ["Sc", 0.6505, 0.5743, 0.7874], ["Tm", 0.1377, 0.6549, 0.424], ["O", 0.8403, 0.1851, 0.7202], ["Sc", 0.1278, 0.6003, 0.714], ["O", 0.5026, 0.0012, 0.2726], ["Sc", 0.3784, 0.5011, 0.8807], ["O", 0.0783, 0.2216, 0.8919], ["O", 0.953, 0.2262, 0.1625], ["Sc", 0.9679, 0.8189, 0.6358], ["Tm", 0.6376, 0.8938, 0.1848], ["O", 0.3982, 0.1208, 0.5795], ["Tm", 0.1269, 0.1864, 0.22], ["O", 0.0482, 0.4822, 0.8398], ["O", 0.1294, 0.0005, 0.1933], ["O", 0.5583, 0.3311, 0.549], ["O", 0.6125, 0.286, 0.7929], ["O", 0.2628, 0.6099, 0.5708], ["O", 0.7968, 0.7898, 0.5511], ["Tm", 0.3315, 0.4137, 0.1977], ["O", 0.3569, 0.0699, 0.0723], ["O", 0.0823, 0.1538, 0.4004], ["O", 0.4679, 0.756, 0.2216], ["Tm", 0.7156, 0.1479, 0.8753], ["Tm", 0.1327, 0.3214, 0.7287], ["Sc", 0.478, 0.0048, 0.461], ["O", 0.5538, 0.5414, 0.9362], ["Tm", 0.4039, 0.4796, 0.5187], ["O", 0.2348, 0.5437, 0.2976], ["O", 0.9812, 0.565, 0.3448], ["Tm", 0.9538, 0.635, 0.9407]]}, "structure_after_r2scan": {"lattice_angstrom": [[10.856, 0.024, 0.367], [0.024, 11.272, -0.089], [0.367, -0.089, 11.277]], "sites_fractional": [["O", 0.6149, 0.5711, 0.1529], ["Sc", 0.7899, 0.1501, 0.1276], ["Tm", 0.996, 0.0635, 0.8209], ["Sc", 0.4916, 0.6771, 0.0573], ["O", 0.6931, 0.7569, 0.3263], ["O", 0.4583, 0.3215, 0.0604], ["O", 0.7951, 0.6868, 0.8459], ["Sc", 0.8004, 0.9092, 0.3908], ["Sc", 0.7161, 0.3367, 0.6488], ["Tm", 0.0864, 0.9459, 0.3958], ["O", 0.58, 0.83, 0.0046], ["O", 0.6313, 0.9891, 0.8168], ["Tm", 0.3176, 0.9264, 0.2114], ["Tm", 0.9632, 0.9083, 0.1261], ["O", 0.7491, 0.5358, 0.3851], ["O", 0.6153, 0.7475, 0.6853], ["O", 0.0733, 0.7465, 0.0472], ["O", 0.1071, 0.8394, 0.5496], ["Tm", 0.2843, 0.2226, 0.9653], ["O", 0.2964, 0.3333, 0.596], ["Tm", 0.7086, 0.9227, 0.6479], ["Sc", 0.2065, 0.797, 0.9036], ["O", 0.3135, 0.3508, 0.8289], ["O", 0.1803, 0.334, 0.1032], ["O", 0.905, 0.006, 0.4895], ["Tm", 0.9901, 0.353, 0.0224], ["O", 0.1189, 0.1299, 0.6564], ["Tm", 0.6634, 0.3636, 0.3771], ["O", 0.3744, 0.11, 0.8207], ["Tm", 0.459, 0.9671, 0.9295], ["O", 0.4887, 0.4497, 0.3426], ["O", 0.8709, 0.0265, 0.9796], ["Tm", 0.7604, 0.8657, 0.9145], ["O", 0.3778, 0.869, 0.5696], ["O", 0.3464, 0.5587, 0.0621], ["O", 0.0163, 0.6165, 0.5969], ["O", 0.6221, 0.0826, 0.0458], ["Tm", 0.4121, 0.7188, 0.6701], ["O", 0.2793, 0.0115, 0.392], ["O", 0.319, 0.2449, 0.2908], ["O", 0.7912, 0.2902, 0.99], ["Tm", 0.2781, 0.9903, 0.6953], ["Tm", 0.4406, 0.2493, 0.6978], ["O", 0.9073, 0.52, 0.0935], ["Tm", 0.9234, 0.4839, 0.4996], ["O", 0.6386, 0.9672, 0.4857], ["Sc", 0.6923, 0.6632, 0.518], ["O", 0.2008, 0.7964, 0.304], ["O", 0.5139, 0.6451, 0.492], ["Sc", 0.544, 0.6309, 0.3115], ["O", 0.283, 0.6373, 0.8276], ["O", 0.7522, 0.5165, 0.634], ["Tm", 0.9473, 0.1825, 0.5465], ["O", 0.8753, 0.9192, 0.7514], ["O", 0.0587, 0.7274, 0.8034], ["O", 0.79, 0.9968, 0.2266], ["O", 0.1426, 0.9537, 0.8484], ["O", 0.483, 0.5298, 0.7118], ["O", 0.9462, 0.8265, 0.2968], ["Tm", 0.4902, 0.1655, 0.1757], ["O", 0.8227, 0.7812, 0.0764], ["O", 0.3657, 0.8592, 0.8066], ["O", 0.0305, 0.359, 0.5887], ["O", 0.6594, 0.2703, 0.2111], ["O", 0.8125, 0.309, 0.4873], ["Tm", 0.6369, 0.4095, 0.0531], ["Tm", 0.8596, 0.6452, 0.2469], ["Tm", 0.2079, 0.6724, 0.1615], ["Tm", 0.2578, 0.1909, 0.4682], ["O", 0.3186, 0.8067, 0.0499], ["Sc", 0.6569, 0.6007, 0.7753], ["Tm", 0.1568, 0.6671, 0.4443], ["O", 0.8347, 0.1862, 0.7191], ["Sc", 0.1345, 0.5858, 0.7272], ["O", 0.4984, 0.9973, 0.2681], ["Sc", 0.3897, 0.5036, 0.8762], ["O", 0.0909, 0.2194, 0.899], ["O", 0.9508, 0.222, 0.1598], ["Sc", 0.9679, 0.7863, 0.6532], ["Tm", 0.6356, 0.8791, 0.1837], ["O", 0.3993, 0.1092, 0.5726], ["Tm", 0.1265, 0.1836, 0.2197], ["O", 0.0484, 0.4734, 0.8511], ["O", 0.121, 0.9984, 0.1948], ["O", 0.5659, 0.3334, 0.5512], ["O", 0.6051, 0.29, 0.7914], ["O", 0.2693, 0.6035, 0.5859], ["O", 0.8181, 0.7865, 0.5418], ["Tm", 0.3362, 0.4175, 0.205], ["O", 0.3512, 0.0754, 0.0743], ["O", 0.0817, 0.1606, 0.3999], ["O", 0.4669, 0.7588, 0.2214], ["Tm", 0.7072, 0.1597, 0.8732], ["Tm", 0.1358, 0.3144, 0.7325], ["Sc", 0.4561, 0.9774, 0.4575], ["O", 0.5661, 0.5463, 0.9289], ["Tm", 0.4146, 0.4768, 0.5297], ["O", 0.2606, 0.5595, 0.3079], ["O", 0.0034, 0.5822, 0.3519], ["Tm", 0.9435, 0.6392, 0.9502]]}, "run_times": ["r²SCAN and HSE06 on the channel's crystal in our DFT code (4 atoms): 11 s on 16 vCPUs (Intel Xeon).", "melt, quench and vibrations of the glass with PET-MAD, 6 runs (100 atoms): 1,256 to 1,985 s each on 4 vCPUs (AMD EPYC, Intel Xeon).", "r²SCAN relaxation of the glass in our DFT code, 6 runs (100 atoms): 142 to 377 s each on 16 vCPUs (Intel Xeon).", "levels of the glass in our DFT code, once with HSE06 and twice with dielectric-dependent PBE0, 6 runs (100 atoms): 324 to 745 s each on 16 vCPUs (Intel Xeon).", "melt and quench of the insulator on the channel with PET-MAD, 10 runs (277 atoms): 905 to 1,553 s each on 16 vCPUs (AMD EPYC, Intel Xeon).", "r²SCAN relaxation of the stack in our DFT code, 10 runs (367 atoms): 356 to 975 s each on 16 vCPUs (Intel Xeon)."]}